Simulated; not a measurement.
{"formula": "Sb2(PO4)3", "space_group": "R-3", "property": "band gap", "method": {"name": "HSE06, without phonons or spin–orbit coupling, but for the values that name the coupling", "program": "dft", "known_error": "We have no test on such magnets, and in our tests on 44 magnetic insulators of 3d metals HSE06 missed the measured gap by 0.7 eV on average."}, "notes": ["The least direct gap is taken within one spin.", "HSE06's band edges were sought on its k-mesh, at points where the ground state's bands lie at or near their edges, and where its own levels pointed to a narrower gap. So a place that symmetry doesn't fix is usually taken from those bands, and is only rough.", "That is with the moments along c, and is only an estimate, since a magnet's band edges may be other states in the two methods.", "Coordinates of k are in the reciprocal axes of the conventional cell.", "The remaining notes are on the crystal's structure and ground state.", "r²SCAN can choose the wrong magnetic order, or give one to a crystal that really has none."], "caution": "The crystal's structure or ground state is in some doubt; see the notes after the results.", "values": {"band_gap_eV": 1.22, "gap_type": "between opposite spins", "valence_top_at": "near k = (0.62, −0.5, 0.2)", "conduction_bottom_at": "Γ", "least_direct_gap_eV": 3.11, "least_direct_gap_at": "near k = (0.42, 0.08, 0.54)", "band_gap_with_spin_orbit_eV": 1.22, "sizes_of_the_largest_moments_within_atomic_spheres_μB": {"Sb": 0.18}}, "structure": {"cell": {"a": 8.367, "c": 22.807}, "sites": [["Sb", "6c", 0, 0, 0.1416], ["Sb", "6c", 0, 0, 0.3456], ["P", "18f", 0.0042, 0.2983, 0.2512], ["O", "18f", 0.0265, 0.232, 0.1915], ["O", "18f", 0.0454, 0.836, 0.0842], ["O", "18f", 0.0822, 0.8624, 0.7037], ["O", "18f", 0.0851, 0.8655, 0.3946]], "relaxed_in": "r²SCAN", "starting_structure": "a calculated one from the Materials Project"}, "ground_state": {"method": "r²SCAN", "program": "dft", "energy_above_hull_meV_per_atom": 35, "band_gap_eV": 0.48, "band_gap_with_spin_orbit_eV": 0.48, "magnetic_order": "ferromagnetic", "kind_of_order_is_decided_in_this_method": false}, "notes_on_the_results": {"notes": ["The valence top is in the majority spin, and the conduction bottom in the other.", "Spin–orbit coupling doesn't change the gap in r²SCAN on this structure, and so is taken not to change HSE06's.", "The remaining notes are on the crystal's structure and ground state.", "The magnetic order is undecided, since the lowest states are too close to rank with confidence.", "The gap depends on the order: in r²SCAN and on the same k-points, another state, with opposed spins and no net moment, has a gap that is 0.14 eV wider.", "By the formula's charges, its Sb has a partly filled s shell, so in the real crystal those ions may split into two valences, and have no moments. In our tests the lowest forms of BaBiO₃, SrBiO₃ and BiO₂ had two Bi sites and no moments."]}, "run_times": {"this_property": ["HSE06 single point with band energies (34 atoms, 16 k-points, bands at 5 k-points, spin-polarised): 84 s on 16 vCPUs (AMD EPYC)."]}}